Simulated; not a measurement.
{"formula": "V(OH)3", "space_group": "P-1", "property": "magnetic ground state among collinear orders", "method": {"name": "r²SCAN+U (U = 1 eV on V)", "program": "dft", "known_error": "On oxides and halides with a U in our tests, it told rightly whether a magnet has a net moment or is an antiferromagnet in 158 of 184, missed measured ordered moments by 0.3 μB on average, and gave an order to 10 of 11 that really have none. Its competing phases and elements may have used any of our builds. Put on one zero, their energies agreed within 0.13 meV per atom in nine of ten, but about one magnetic run in fifty ended in another state."}, "notes": ["The moments are spins alone, and a site's is that within a sphere whose radius is about 0.4 of its atom's shortest bond.", "A label such as V3 counts that element's sites, in the structure's order.", "The crystal's structure is within 0.1 Å of space group R-3.", "In our tests on oxides, the gap in r²SCAN with a U missed measured ones by 0.5 eV on average, and was about as often too wide as too narrow.", "With a U, an order of the d orbitals can distort a crystal far more than it really does."], "caution": "Some of these results are doubtful; see the notes after them.", "values": {"magnetic_order": "ferromagnetic", "kind_of_order_is_decided_in_this_method": true, "net_moment_μB_per_formula_unit": 2.0, "magnetisation_T": 0.43, "site_moments_μB": {"V3": 1.58, "V2": 1.58, "V4": 1.58, "V1": 1.58}, "list_of_orders": [{"order": "parallel spins", "energy_meV_per_magnetic_atom": 0}, {"order": "spins opposed in none of the V3–V4 pairs at 3.78 Å, none of the V1–V2 pairs at 3.78 Å and half of the V2–V3 pairs at 3.79 Å", "energy_meV_per_magnetic_atom": 3.1}, {"order": "spins opposed in none of the V3–V4 pairs at 3.78 Å, none of the V1–V2 pairs at 3.78 Å and all of the V2–V3 pairs at 3.79 Å", "energy_meV_per_magnetic_atom": 5.9}, {"order": "spins opposed in all of the V3–V4 pairs at 3.78 Å, all of the V1–V2 pairs at 3.78 Å and none of the V2–V3 pairs at 3.79 Å", "energy_meV_per_magnetic_atom": 6.6}]}, "structure": {"cell": {"a": 6.546, "b": 6.552, "c": 6.573, "alpha": 109.41, "beta": 109.3, "gamma": 109.49}, "sites": [["V", "1a", 0, 0, 0], ["V", "1e", 0.5, 0.5, 0], ["V", "1f", 0.5, 0, 0.5], ["V", "1g", 0, 0.5, 0.5], ["O", "2i", 0.0193, 0.3213, 0.1908], ["O", "2i", 0.1802, 0.9997, 0.3179], ["O", "2i", 0.1898, 0.3691, 0.6708], ["O", "2i", 0.3195, 0.8222, 0.6365], ["O", "2i", 0.3295, 0.1948, 0.0165], ["O", "2i", 0.3589, 0.6753, 0.1776], ["H", "2i", 0.0509, 0.8647, 0.3139], ["H", "2i", 0.1557, 0.4505, 0.1953], ["H", "2i", 0.193, 0.2432, 0.5402], ["H", "2i", 0.23, 0.6783, 0.0505], ["H", "2i", 0.32, 0.9526, 0.7667], ["H", "2i", 0.4594, 0.204, 0.1539]], "relaxed_in": "r²SCAN+U (U = 1 eV on V)", "starting_structure": "a guess, made by putting other elements into another crystal's structure, and relaxing or resizing it with learned potentials"}, "ground_state": {"method": "r²SCAN+U", "program": "dft", "energy_above_hull_meV_per_atom": 0}, "notes_on_the_results": {"notes": ["By their coarse meshes of k-points, the list's energies can be several meV off.", "The crystal's relaxation began in space group R-3 with 28 atoms in the primitive cell, and didn't keep that symmetry.", "This is the lowest state found from 36 collinear starts. The list's distances and energies, per V, are from rougher runs with fewer k-points, on the structure relaxed from parallel spins. With the two compared states relaxed and with the full k-points, the best other state of short period (spins opposed in none of the V3–V4 pairs at 3.78 Å, none of V1–V2 at 3.78 Å and all of V2–V3 at 3.79 Å) lies 5.7 meV per V higher. An order that turns over less often, as with two layers up and two down, or unevenly, as with one spin in four, lies closer to parallel spins, at +3.1 meV per V with the full k-points, but isn't counted as the best other state. The list leaves out further states, from +6.6 up.", "The electrons with a U may settle in several states, and this is the lowest that a search found in this cell. The orbitals with a U have less symmetry than the starting structure, and the atoms were free to follow. A run that starts from free atoms' orbitals, with high parallel spins, ends instead in a metal. That lies 13 meV per atom above the lowest state that a search of the orbitals finds, with both on a starting guess that a learned potential had relaxed and DFT hadn't."]}}